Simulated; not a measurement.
{"material": "amorphous SiO₂/largely crystalline HfO₂ with an oxide layer of 50% Dy and 50% In, at 3.6×10¹⁴ cations/cm²", "family": "thinner and thicker dipole layers between amorphous silica and largely crystalline hafnia", "design": {"dopant": "Dy", "codopant": "In", "share": 50, "cations": 4}, "added_cations_1e14_per_cm2": {"Dy": 1.81, "In": 1.81}, "method": "Learned potentials made this structure. NEP89 quenched the two films, and PET-MAD relaxed them, and then, with every mass set to 25 u, melted the middle of the stack at 5000 K, held it at 3200 K for 4.5 ps, cooled it to 1400 K in 9 ps and then to 100 K, and relaxed it. r²SCAN in our DFT code at 500 eV (PAW, Γ point, dipole correction) then relaxed it for up to 12 steps, towards 0.12 eV/Å. Atoms tagged 0 stayed where the potentials put them, and those tagged 2 moved as one body. The undoped stacks' and crystalline oxides' values were calculated beforehand in our DFT code, with the same PAW files. A threshold shift is the vacuum step of a blank, which is the same stack with a layer of HfO₂, less this stack's. The learned potential is poor for open 4f shells, so it melted Y in place of Dy, and only the DFT relaxation tells the two apart. There Dy is trivalent, with its 4f electrons held in the core, so their levels are left out of the gap. The blank's layer has as many cations as this one. What HSE06 adds to the blank is taken from a blank with eight. No cell was tested for whether bonds still join the silica to the hafnia.", "check_against_measurements": "At this dose the method failed its check. With La, Al and Y, mean shifts from the blank were 0.165 V off, where predicting no shift gives 0.166, though the three came out in the measured order. From the stack with no layer, which wasn't the check's zero, they were 0.05 V off. The measured values were interpolated or scaled from other doses, and the other elements and quantities are unchecked at this one. Measured with Dy alone, in other stacks: about −0.25 V from a 1 nm cap, of which an unknown share reached the interface (Van Elshocht et al., Journal of Vacuum Science and Technology B 27, 209, 2009). No measured shift was compared for In.", "limits": "There is no silicon channel, gate metal or fixed charge, and the layer was put at the interface by hand. The potentials have no explicit long-range electrostatics. PET-MAD's energies favour large dipoles more than r²SCAN's do, so it probably exaggerates differences between layers. The slab's free faces can set its gap. The melt's height is fixed by an assumed volume for each oxide, which the added thickness mostly repeats.", "note": "This is one small glass. Its step scatters from glass to glass by 0.6 to 1.2 V, depending on the layer, so only the mean of many is a prediction. A state's shares are as our DFT code divides it among the atoms, and another division would give other shares.", "caution": "Some of these results are doubtful; see the notes after them.", "zero_of_the_shifts": "The blank only adds HfO₂ to HfO₂, which should shift nothing, yet its vacuum step lies 0.21 ± 0.05 V from that of the stack with no layer, for an unknown cause. So the zero of these shifts is unsure by about that much, and those from the blank were mostly more negative than the measured ones. This layer's mean shift is negative from the blank and positive from the stack with no layer, so the calculation doesn't show which way it moves a threshold.", "threshold_shift_of_all_cells_V": {"mean": -0.118, "standard_error": 0.064, "cells": 128, "mean_from_the_stack_with_no_layer": 0.095}, "r2SCAN": {"vacuum_step_hafnia_less_silica_eV": -0.741, "slab_gap_eV": 3.602, "highest_filled_state_shares": {"O": 0.95, "Si": 0.0, "Hf": 0.04, "Dy": 0.0, "In": 0.0}, "lowest_empty_state_shares": {"O": 0.52, "Si": 0.03, "Hf": 0.08, "Dy": 0.0, "In": 0.37}, "threshold_shift_V": -0.688, "largest_force_left_eV_per_angstrom": 0.041, "dopants": {"Dy": {"effective_coordination_number": 6.0, "oxygen_bond_angstrom": 2.299, "share_of_its_oxygens_on_Si": 0.55, "share_of_its_oxygens_on_Hf": 0.64}, "In": {"effective_coordination_number": 5.32, "oxygen_bond_angstrom": 2.138, "share_of_its_oxygens_on_Si": 0.4, "share_of_its_oxygens_on_Hf": 0.8}}, "Si_O_Si_bridges": 44, "oxygens_on_one_Si": 8, "O_O_bonds": 0}, "structure_from_the_learned_potentials": {"cell_angstrom": [10.5, 10.5, 28.0], "elements": "O O O O O Si Si O O O O O O O Si O O Si O O O Si Si Si Si O O Si O O O Si O Si O O O O O O O Si O O O Si O Si O O Si Si O O Si O Si O O Si Si O O O Si O Si O O Si O Si O O O O Hf Hf O Hf Hf O O O O O O O O Hf O O Hf Hf O Hf O Hf Hf O O O Hf O Hf Hf O Hf O Hf O O O O Hf O Hf Hf O Hf O Hf O Hf O O O O O O O O O O O O O O O Hf Hf Hf O O O O O Dy O O Dy In O In", "tags": "0001000011000001111000010111010011111001001001101011111011010011100111102112122122111112222121222111112112221121221212221112111222121122212121121111111111", "positions_angstrom": [[8.595, 2.858, 5.301], [7.49, 2.323, 7.612], [4.572, 2.184, 7.896], [5.71, 4.851, 11.651], [8.938, 7.068, 8.553], [7.246, 3.088, 6.202], [4.482, 1.883, 6.307], [7.182, 4.684, 6.485], [10.256, 2.579, 15.381], [3.097, 0.829, 9.613], [0.291, 10.341, 7.966], [3.583, 8.041, 5.849], [9.866, 8.601, 6.26], [5.073, 6.066, 6.414], [10.054, 2.414, 5.904], [8.364, 4.043, 12.246], [3.013, 4.36, 11.987], [4.475, 1.664, 9.417], [4.517, 2.779, 10.55], [5.875, 2.416, 5.622], [7.478, 7.368, 6.451], [3.532, 6.531, 6.453], [8.811, 2.454, 8.534], [7.237, 5.28, 12.116], [6.568, 6.095, 6.988], [8.536, 4.172, 9.093], [1.932, 9.141, 10.6], [5.05, 9.479, 13.533], [2.935, 6.519, 7.974], [3.776, 5.023, 9.659], [10.207, 0.818, 5.566], [3.209, 9.513, 6.437], [2.055, 4.332, 17.038], [0.677, 6.695, 14.042], [9.323, 1.455, 12.074], [3.546, 8.948, 12.968], [8.985, 1.194, 9.442], [2.65, 5.409, 5.64], [6.499, 6.269, 8.609], [5.668, 0.65, 9.855], [4.184, 0.282, 6.062], [2.167, 3.931, 6.181], [1.287, 5.458, 10.114], [8.343, 9.506, 8.078], [10.048, 2.59, 7.514], [8.024, 5.805, 9.268], [5.253, 0.304, 12.618], [9.527, 10.202, 8.976], [7.911, 2.377, 14.109], [0.786, 3.398, 5.477], [4.328, 4.301, 10.993], [3.104, 8.404, 11.496], [9.802, 9.694, 10.528], [4.26, 8.903, 10.435], [1.948, 5.54, 11.638], [2.064, 4.099, 7.815], [3.092, 9.721, 9.573], [1.087, 8.227, 13.737], [1.741, 9.798, 5.842], [8.121, 2.472, 12.492], [8.673, 8.107, 7.284], [3.147, 9.31, 8.039], [2.885, 6.853, 11.695], [7.32, 5.868, 13.607], [9.039, 10.324, 11.866], [3.262, 2.797, 5.776], [2.335, 5.307, 8.886], [7.874, 6.122, 10.857], [7.487, 10.08, 11.428], [6.253, 0.604, 11.37], [9.18, 9.823, 13.421], [0.245, 10.005, 6.376], [3.865, 2.715, 22.632], [1.733, 6.292, 15.226], [7.455, 4.49, 16.81], [1.424, 2.714, 22.693], [6.056, 9.612, 16.915], [2.573, 4.464, 22.267], [9.073, 7.964, 20.678], [8.777, 0.963, 18.523], [10.484, 6.213, 21.168], [9.114, 9.719, 22.628], [4.97, 6.231, 19.055], [4.555, 9.607, 15.099], [10.047, 4.757, 16.911], [0.798, 5.676, 12.745], [2.327, 8.192, 16.92], [9.113, 2.718, 22.631], [6.672, 2.716, 22.685], [2.572, 0.964, 22.266], [6.353, 0.966, 20.867], [7.468, 7.612, 16.658], [7.819, 4.466, 22.26], [3.476, 4.4, 18.563], [1.423, 9.712, 22.691], [10.486, 2.716, 21.162], [9.076, 0.972, 20.675], [8.869, 0.898, 15.19], [0.96, 2.647, 17.091], [4.946, 2.725, 19.054], [4.954, 4.446, 17.117], [10.193, 2.66, 18.738], [2.572, 7.963, 22.268], [2.468, 6.258, 18.647], [1.028, 6.221, 17.221], [5.234, 6.216, 21.158], [6.348, 4.466, 20.868], [7.82, 7.965, 22.26], [4.973, 7.819, 17.027], [6.228, 2.79, 17.472], [3.825, 0.966, 20.681], [9.675, 6.449, 14.566], [6.672, 6.216, 22.684], [3.866, 9.718, 22.638], [8.812, 7.974, 18.467], [3.824, 7.97, 20.681], [3.638, 8.03, 18.601], [7.822, 0.966, 22.258], [1.101, 0.965, 20.877], [10.488, 9.714, 21.162], [2.505, 9.739, 18.974], [8.857, 4.524, 18.55], [9.98, 0.496, 16.868], [5.235, 2.716, 21.159], [7.797, 1.658, 16.746], [10.245, 7.92, 17.095], [7.632, 9.743, 18.283], [1.099, 4.466, 20.881], [1.425, 6.213, 22.699], [3.868, 6.216, 22.635], [2.133, 0.976, 16.957], [6.673, 9.717, 22.686], [5.007, 9.652, 18.917], [10.041, 9.728, 19.104], [9.07, 4.472, 20.676], [3.821, 4.47, 20.678], [9.114, 6.215, 22.64], [7.664, 6.208, 18.803], [1.101, 7.96, 20.879], [3.577, 0.959, 18.54], [5.234, 9.717, 21.162], [6.184, 6.159, 17.425], [2.455, 2.651, 18.812], [6.35, 7.967, 20.869], [10.217, 6.176, 19.024], [6.812, 2.095, 11.663], [7.41, 9.972, 15.426], [8.87, 4.396, 15.003], [7.635, 2.8, 18.924], [6.149, 8.369, 13.368], [7.977, 7.999, 14.396], [2.788, 8.354, 14.938], [5.17, 1.019, 17.116], [0.98, 9.703, 17.535]]}, "structure_after_r2SCAN": {"cell_angstrom": [10.5, 10.5, 28.0], "elements": "O O O O O Si Si O O O O O O O Si O O Si O O O Si Si Si Si O O Si O O O Si O Si O O O O O O O Si O O O Si O Si O O Si Si O O Si O Si O O Si Si O O O Si O Si O O Si O Si O O O O Hf Hf O Hf Hf O O O O O O O O Hf O O Hf Hf O Hf O Hf Hf O O O Hf O Hf Hf O Hf O Hf O O O O Hf O Hf Hf O Hf O Hf O Hf O O O O O O O O O O O O O O O Hf Hf Hf O O O O O Dy O O Dy In O In", "tags": "0001000011000001111000010111010011111001001001101011111011010011100111102112122122111112222121222111112112221121221212221112111222121122212121121111111111", "positions_angstrom": [[8.595, 2.858, 5.301], [7.49, 2.323, 7.612], [4.572, 2.184, 7.896], [5.671, 4.759, 11.599], [8.938, 7.068, 8.553], [7.246, 3.088, 6.202], [4.482, 1.883, 6.307], [7.182, 4.684, 6.485], [10.032, 2.456, 15.16], [3.044, 0.786, 9.626], [0.291, 10.341, 7.966], [3.583, 8.041, 5.849], [9.866, 8.601, 6.26], [5.073, 6.066, 6.414], [10.054, 2.414, 5.904], [8.303, 3.948, 12.164], [2.964, 4.26, 11.94], [4.43, 1.598, 9.386], [4.489, 2.699, 10.523], [5.875, 2.416, 5.622], [7.478, 7.368, 6.451], [3.532, 6.531, 6.453], [8.811, 2.454, 8.534], [7.183, 5.198, 12.056], [6.568, 6.095, 6.988], [8.533, 4.169, 9.085], [1.884, 9.044, 10.54], [5.002, 9.369, 13.406], [2.935, 6.519, 7.974], [3.764, 4.981, 9.642], [10.207, 0.818, 5.566], [3.209, 9.513, 6.437], [1.802, 4.179, 16.82], [0.584, 6.568, 13.917], [9.249, 1.34, 12.111], [3.476, 8.873, 12.881], [9.002, 1.195, 9.445], [2.65, 5.409, 5.64], [6.499, 6.269, 8.609], [5.597, 0.524, 9.746], [4.184, 0.282, 6.062], [2.167, 3.931, 6.181], [1.255, 5.418, 10.071], [8.343, 9.506, 8.078], [10.048, 2.59, 7.514], [8.022, 5.798, 9.257], [5.255, 0.2, 12.506], [9.527, 10.202, 8.976], [7.648, 2.278, 13.961], [0.786, 3.398, 5.477], [4.286, 4.217, 10.961], [3.042, 8.293, 11.433], [9.816, 9.652, 10.498], [4.215, 8.809, 10.398], [1.898, 5.438, 11.597], [2.064, 4.099, 7.815], [3.06, 9.676, 9.571], [1.029, 8.086, 13.604], [1.741, 9.798, 5.842], [8.021, 2.379, 12.384], [8.673, 8.107, 7.284], [3.147, 9.31, 8.039], [2.844, 6.746, 11.67], [7.221, 5.742, 13.559], [9.001, 10.214, 11.823], [3.262, 2.797, 5.776], [2.335, 5.307, 8.886], [7.845, 6.087, 10.85], [7.472, 9.965, 11.304], [6.232, 0.477, 11.236], [9.102, 9.658, 13.349], [0.245, 10.005, 6.376], [3.577, 2.559, 22.399], [1.663, 6.135, 15.068], [7.212, 4.344, 16.595], [1.136, 2.558, 22.459], [5.821, 9.449, 16.711], [2.285, 4.308, 22.034], [8.785, 7.807, 20.445], [8.51, 0.823, 18.314], [10.197, 6.057, 20.935], [8.826, 9.562, 22.395], [4.699, 6.082, 18.814], [4.478, 9.509, 14.956], [9.812, 4.581, 16.724], [0.698, 5.539, 12.636], [2.046, 8.052, 16.73], [8.825, 2.562, 22.398], [6.384, 2.56, 22.452], [2.284, 0.807, 22.033], [6.065, 0.81, 20.634], [7.197, 7.494, 16.476], [7.531, 4.309, 22.026], [3.217, 4.24, 18.328], [1.136, 9.556, 22.458], [10.198, 2.559, 20.929], [8.788, 0.816, 20.441], [8.668, 0.791, 14.995], [0.71, 2.497, 16.896], [4.661, 2.581, 18.811], [4.697, 4.297, 16.883], [9.919, 2.517, 18.535], [2.284, 7.806, 22.035], [2.195, 6.103, 18.43], [0.768, 6.066, 17.018], [4.947, 6.06, 20.925], [6.061, 4.31, 20.635], [7.532, 7.808, 22.027], [4.668, 7.635, 16.746], [5.973, 2.64, 17.241], [3.537, 0.81, 20.447], [9.594, 6.314, 14.463], [6.385, 6.06, 22.45], [3.578, 9.562, 22.404], [8.549, 7.825, 18.255], [3.536, 7.814, 20.448], [3.366, 7.873, 18.377], [7.534, 0.81, 22.024], [0.813, 0.808, 20.643], [10.2, 9.557, 20.928], [2.249, 9.598, 18.747], [8.582, 4.366, 18.337], [9.755, 0.4, 16.672], [4.947, 2.559, 20.926], [7.57, 1.535, 16.538], [9.967, 7.775, 16.861], [7.387, 9.604, 18.087], [0.811, 4.31, 20.648], [1.138, 6.057, 22.466], [3.58, 6.06, 22.402], [1.9, 0.83, 16.72], [6.386, 9.56, 22.453], [4.752, 9.467, 18.663], [9.79, 9.58, 18.869], [8.782, 4.315, 20.442], [3.534, 4.313, 20.445], [8.826, 6.059, 22.406], [7.39, 6.054, 18.579], [0.813, 7.804, 20.646], [3.319, 0.811, 18.305], [4.946, 9.56, 20.929], [5.915, 6.001, 17.2], [2.174, 2.493, 18.584], [6.063, 7.81, 20.636], [9.946, 6.033, 18.789], [6.81, 1.979, 11.432], [7.237, 9.839, 15.255], [8.664, 4.272, 14.842], [7.344, 2.654, 18.718], [6.063, 8.222, 13.226], [7.881, 7.872, 14.321], [2.744, 8.161, 14.823], [4.946, 0.865, 16.916], [0.719, 9.565, 17.302]]}, "notes_on_the_results": {"known_limit": "Where our DFT code holds a lanthanide's 4f shell in the core, it uses pslibrary's PAW files with an added f projector. That projector was set by agreement with VASP, so a repeat in VASP isn't wholly independent. "}, "run_times": ["melt and quench of 2 cells with the learned potential PET-MAD, 64 runs (154 atoms): 1,740 to 5,097 s each on 4 vCPUs (AMD EPYC, Intel Xeon).", "r²SCAN relaxation in our DFT code, 128 runs (154 atoms): 79 to 1,364 s each on 16 vCPUs (AMD EPYC, Intel Xeon).", "HSE06 single point in our DFT code, 4 runs (154 atoms): 399 to 471 s each on 16 vCPUs (AMD EPYC)."]}